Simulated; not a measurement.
{"formula": "NaV2O5", "space_group": "Pmmn", "property": "an insulator's onset of absorption, refractive index and limiting solar efficiency", "method": {"name": "an absorption spectrum, starting from the crystal as relaxed in r²SCAN+U (U = 1 eV on V)", "program": "Our DFT code; VASP 6.6.1", "settings": {"gap": "G0W0", "wavelength": 589, "thickness": 500}, "run_in": "r²SCAN+U", "by_quantity": ["optical gap: r²SCAN+U with independent particles and G₀W₀'s gap, where absorption reaches 1 per μm", "band gap: G₀W₀ from r²SCAN; by VASP", "birefringence: r²SCAN+U with independent particles and G₀W₀'s gap, at long wavelengths; in size", "electronic permittivity: r²SCAN+U with independent particles and G₀W₀'s gap; a mean over directions", "refractive index: r²SCAN+U with independent particles and G₀W₀'s gap, at long wavelengths; a mean over directions"], "in_general": "Direct transitions are summed as independent particles, usually on r²SCAN's bands, and all are moved by one shift, to the chosen method's least direct gap. Excitons, local fields, phonons and spin–orbit coupling are left out. Abbe numbers are typically a quarter too high, and absorption near the edge is often only half the measured. Our DFT code gives the shifted dielectric function and the gap's transitions, from few k-points, since it interpolates by k·p theory. Our own scripts work out the absorption, indices, Kane energy and a film's limiting efficiency under NREL's ASTM G173 spectrum.", "caveats": ["A shift to G₀W₀'s gap, with no excitons to draw the absorption back down, tends to make the index and its dispersion too low, most where the gap is wide."]}, "notes": ["In a magnet one shift for all transitions is crude, and those within an ion's own shell, which colour many such crystals, are missing.", "A shift to G₀W₀'s gap, with no excitons to draw the absorption back down, tends to make the index and its dispersion too low, most where the gap is wide. Our tests of the index and the Abbe number were with HSE06's gap."], "caution": "Some of these results are doubtful; see the notes after them.", "values": {"photon_energy_at_which_absorption_reaches_1_per_μm_in_eV": 1.83, "height_of_the_onset_of_absorption_above_the_band_gap_in_eV": 0.01, "Kane_energy_of_the_transition_across_the_least_direct_gap_in_eV": null, "spread_of_the_onset_of_absorption_between_polarisations_in_eV": null, "absorption_coefficient_at_589_nm_in_per_μm": 61.96, "limiting_solar_efficiency_of_a_film_500_nm_thick_in_%": 17.4, "refractive_index_at_589_nm": 0.05, "refractive_index_at_589_nm_if_that_lies_below_the_direct_gap": null, "long-wave_refractive_index_by_independent_particles": 2.4, "electronic_permittivity_by_independent_particles": 5.76, "birefringence_at_589_nm": 2.141, "birefringence_at_589_nm_if_that_lies_below_the_direct_gap": null, "long-wave_birefringence_by_independent_particles": 0.884, "Abbe_number": null, "band_gap_by_G₀W₀_to_which_the_spectrum_is_moved_in_eV": "1.81 (by VASP)"}, "structure": {"origin_choice": 2, "cell": {"a": 3.592, "b": 11.261, "c": 4.811}, "sites": [["Na", "2a", 0.25, 0.25, 0.1385], ["V", "4e", 0.25, 0.5988, 0.3914], ["O", "2b", 0.25, 0.75, 0.519], ["O", "4e", 0.25, 0.0722, 0.4864], ["O", "4e", 0.25, 0.6161, 0.0593]], "relaxed_in": "r²SCAN+U (U = 1 eV on V)", "starting_structure": "a measured one from the Crystallography Open Database"}, "notes_on_the_results": {"notes": ["Optical spectrum by independent particles, in our DFT code with r²SCAN+U, without excitons, local fields, phonons or spin–orbit coupling. Every transition is moved up by 0.91 eV, which makes the least direct gap the same as in VASP's G₀W₀ from r²SCAN, 1.83 eV. That is also its band gap, to within 0.02 eV.", "The transition across r²SCAN+U's least direct gap is weak: its Kane energy 2|p|²/m is 0.22 eV, as a mean over polarisations (0.00 along a, 0.65 along b and 0.00 along c). No transition at that point up to 3.0 eV higher has a mean Kane energy of 1 eV. But absorption is strong just above that gap, from transitions at other k-points, so this one doesn't describe the edge, which is given no Kane energy.", "Averaged over polarisations, absorption reaches 1 per μm (10⁴ cm⁻¹) at 1.83 eV, which is 0.01 eV above the band gap of 1.81 eV, and 10 per μm at 1.83 eV. At 589 nm (2.10 eV) it is 62 per μm.", "Some polarisation reaches 1 per μm at 1.83 eV, and at 3.20 eV all of them do, a spread of 1.37 eV. By axis, it is first reached at 2.80 eV along a, 1.83 eV along b and 3.02 eV along c. In between, the strongest absorption falls back to 0.01 per μm, at 2.76 eV.", "Up to 9 eV, the mean ε₂ has 5 peaks, of which the lowest in energy and the most prominent are 16 at 2.0 eV, 1.2 at 2.9 eV, 0.82 at 4.3 eV and 6.5 at 8.6 eV.", "With the ions held, the mean permittivity is 5.76 in the static limit, for a long-wave index of 2.40 and a birefringence of 0.884. At 589 nm the mean refractive index is 0.05 (2.15 along a, 0.08 along b and 2.22 along c), with a birefringence of 2.141. That photon's energy lies above the direct gap, so the index there is the real part of a complex one, and can change fast with the wavelength. The mean index doesn't rise from 656 nm to 486, where it is 4.41 and 1.65, so it has no Abbe number.", "Sunlight (AM1.5G) offers 19.3 mA/cm² above the band gap of 1.81 eV, of which a film 500 nm thick on a mirror, with no reflection at its front, absorbs 12.5. With only the radiative loss of a perfect absorber with that gap, the film's efficiency would be 17.4%.", "The order of its spins splits polarisations that the printed crystal makes alike, so its spread of the onsets doesn't count as a result."]}, "run_times": {"this_calculation": ["Our DFT code, r²SCAN+U single point with band energies (32 atoms, 108 k-points, bands at 1 k-point, spin-polarised): 73 s on 16 vCPUs (Intel Xeon).", "Our DFT code, r²SCAN+U single point with independent-particle optics, 2 runs (32 atoms, 108 k-points, spin-polarised): 96 s (1 k-point for the optics, 80 empty bands) and 59 min (128 empty bands) on 16 vCPUs (Intel Xeon)."]}}